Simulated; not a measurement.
{"title": "The resistivity that dilute O adds to Al8Mo3", "method": "Plane-wave PAW DFT in our DFT code, at 570 eV with a Fermi–Dirac smearing of 0.1 eV. In a small cell of 55 sites, r²SCAN relaxed each defect from one or more shaken starts with no symmetry, and the lowest end was searched for lower electronic and magnetic states in each functional but LAK, which is run without spin, and only where r²SCAN finds no moment. A moment that gains under 0.01 eV is dropped. That form, and up to two within 0.2 eV of it, were then relaxed with their symmetry held in a large cell of 220 sites at the crystal's own lattice, which chose between them. The resistivity is that of a lone defect in the infinite metal, to all orders in the large cell's self-consistent potential (on 3×3×3 k-points), and is averaged over its equivalent sites and orientations. One at.% is one defect for each 100 of the crystal's atoms. At the Al site 4i (number 3), a separate search in that small cell began with the guest in holes beside the empty site, or in the place of an unlike neighbour that had moved onto it. A few of its lowest new ends were further starts, and were ranked in the large cell too. One is taken if it's lower by about 0.02 eV or more. PBEsol, RPBE and LAK take the same structure, scaled to their own volume of the crystal. It's the cold, dilute limit, with no phonons, clusters or Kondo effect, and with no spin–orbit coupling unless that is named.", "our tests": "In our r²SCAN tests on about ten symmetric defects in six good metals, a denser mesh or a smearing of 0.04 eV changed the resistivity by at most 2%, and a cell of half the size by at most 4% (or 5% for one very weak scatterer). On 28 impurities' places, about twice as many fresh starts of the same kinds found nothing lower by more than about 0.01 eV, but other kinds of start often did. The functionals' spread is no bound on the error. Every guest between the sites also had a separate search, which began with it in a host atom's place. That found a lower form for about one in twelve, all in compounds, and their records give that form or tell of it. About half of all the guests between the sites also had a wider search in VASP, which led to a form lower than ours for about 4% of them, so some of the rest probably have one too. Where H, B, C, N, O, F, P, S, Cl or Ar stands for a host atom, it was also searched from farther off that site. That found a lower form or pair at about one site in five, as their records say. Other guests had that search only in a few roomy hosts. About 600 of the searched sites also had a wider search in VASP, which led to a still lower form or pair at about 4% of them, so some of the rest probably have one too.", "lab check": "This method passed its lab check on elemental metals. The main method differed from the measured residual resistivities of 67 solutes and vacancies, in 12 elemental metals, by 30% on average, where our limit for passing is 35%. The 6 vacancies were off by a factor of 1.6 on average (5 too high), and the 12 solutes in cobalt by a factor of 1.6 on average (11 too low). The worst was a magnetic solute, too low by a factor of 4.9 in r²SCAN, but within a quarter in three other functionals. The main method differed from 6 less certain values, among them Ru's only two, by a factor of 2.3 on average. We found no measurement for Rh, Ir or a compound.", "host": {"formula": "Al8Mo3", "structure": "space group C2/m", "space group": "C2/m (12)", "a, b and c in r²SCAN, Å": [9.174, 3.634, 10.027], "α, β and γ, degrees": [90.0, 100.9, 90.0]}, "defects": [{"defect": "O between the sites", "the added resistivity in the dilute limit, in µΩ·cm per at.%, as a mean over directions": {"r²SCAN": 11800.0, "PBEsol": 12300.0, "RPBE": 12700.0, "LAK": 13500.0}, "the methods' range, as % of their mean": 14, "that resistivity along each axis, in r²SCAN": {"a": 8840.0, "b": 17600.0, "c": 9520.0}, "that resistivity from the small cell, in r²SCAN": {"relaxed": 5390.0}, "the relaxed defect, in r²SCAN": {"nearest atoms' distances from it, Å (and those of their sites in the perfect crystal)": ["1 Al at 1.92 (1.85)", "2 Al at 2.00 (1.83)", "1 Mo at 2.11 (2.02)", "1 Mo at 2.19 (2.25)"], "largest move of a host atom, Å": 0.18, "swelling of the crystal at a fixed number of sites, Å³, from the stress": 5.8}, "search": {"starts": 9, "of which ended in this form": 1, "next lowest ends, in r²SCAN": [{"eV higher, in the large cell": 0.14, "nearest atoms": {"Al": 3, "Mo": 1}, "shortest distance, Å": 1.83}, {"eV higher, in the small cell": 0.19, "nearest atoms": {"Al": 4, "Mo": 1}, "shortest distance, Å": 1.78}, {"eV higher, in the small cell": 0.26, "nearest atoms": {"Al": 3, "Mo": 1}, "shortest distance, Å": 1.75}]}, "doubts": ["Some of these results are doubtful; see the notes after them."], "notes_on_the_results": {"doubts": ["Defects add very much in this crystal, as they do in semimetals. The value is only the slope at vanishing concentration, with the pure, cold crystal's Fermi level. A whole at.% would shift and blur the bands, and may add far less, as it may at room temperature.", "The small cell's value is 54% lower, so the large one's may not have converged.", "Its r²SCAN energy of formation is about 0.3 eV lower than in the small cell, and so may not have converged.", "In r²SCAN, PBEsol, RPBE and LAK the program warns that the defect's disturbance fills the supercell."]}}, {"defect": "O bound to a vacancy on the Al site 4i (number 1)", "the added resistivity in the dilute limit, in µΩ·cm per at.%, as a mean over directions": {"r²SCAN": 4970.0, "PBEsol": 4010.0, "RPBE": 4340.0, "LAK": 7460.0}, "the methods' range, as % of their mean": 66, "that resistivity along each axis, in r²SCAN": {"a": 3350.0, "b": 7560.0, "c": 4310.0}, "that resistivity from the small cell, in r²SCAN": {"relaxed": 4200.0, "with the host's atoms left on their sites": 5260.0}, "the relaxed defect, in r²SCAN": {"nearest atoms' distances from it, Å (and those of their sites in the perfect crystal)": ["2 Al at 1.86 (1.86)", "1 Al at 1.89 (1.73)", "1 Mo at 2.09 (1.74)"], "largest move of a host atom, Å": 0.42, "distance from the site's middle, Å": 2.29, "swelling of the crystal at a fixed number of sites, Å³, from the stress": 1.4}, "search": {"starts": 11, "of which ended in this form": 1, "next lowest ends, in r²SCAN": [{"eV higher, in the small cell": 0.39, "nearest atoms": {"Al": 4, "Mo": 1}, "shortest distance, Å": 1.87}, {"eV higher, in the small cell": 0.76, "nearest atoms": {"Al": 2, "Mo": 2}, "shortest distance, Å": 1.85}, {"eV higher, in the small cell": 1.13, "nearest atoms": {"Al": 2, "Mo": 2}, "shortest distance, Å": 1.88}]}, "doubts": ["Some of these results are doubtful; see the notes after them."], "notes_on_the_results": {"doubts": ["Defects add very much in this crystal, as they do in semimetals. The value is only the slope at vanishing concentration, with the pure, cold crystal's Fermi level. A whole at.% would shift and blur the bands, and may add far less, as it may at room temperature.", "The small cell's value is 15% lower, so the large one's may not have converged."]}}, {"defect": "O bound to a vacancy on the Al site 4i (number 2)", "the added resistivity in the dilute limit, in µΩ·cm per at.%, as a mean over directions": {"r²SCAN": 3670.0, "PBEsol": 3740.0, "RPBE": 3990.0, "LAK": 3950.0}, "the methods' range, as % of their mean": 8, "that resistivity along each axis, in r²SCAN": {"a": 2820.0, "b": 6100.0, "c": 2380.0}, "that resistivity from the small cell, in r²SCAN": {"relaxed": 6860.0, "with the host's atoms left on their sites": 6930.0}, "the relaxed defect, in r²SCAN": {"nearest atoms' distances from it, Å (and those of their sites in the perfect crystal)": ["1 Al at 1.78 (1.45)", "1 Al at 2.03 (2.20)", "1 Mo at 2.08 (2.10)"], "largest move of a host atom, Å": 0.34, "distance from the site's middle, Å": 1.51, "swelling of the crystal at a fixed number of sites, Å³, from the stress": -2.0}, "search": {"starts": 10, "of which ended in this form": 1, "next lowest ends, in r²SCAN": [{"eV higher, in the large cell": 0.15, "nearest atoms": {"Al": 2, "Mo": 2}, "shortest distance, Å": 1.77}, {"eV higher, in the small cell": 0.6, "nearest atoms": {"Al": 2, "Mo": 2}, "shortest distance, Å": 1.78}, {"eV higher, in the small cell": 0.7, "nearest atoms": {"Al": 2, "Mo": 2}, "shortest distance, Å": 1.75}]}, "doubts": ["Some of these results are doubtful; see the notes after them."], "notes_on_the_results": {"doubts": ["Defects add very much in this crystal, as they do in semimetals. The value is only the slope at vanishing concentration, with the pure, cold crystal's Fermi level. A whole at.% would shift and blur the bands, and may add far less, as it may at room temperature.", "The small cell's value is 87% higher, so the large one's may not have converged.", "In r²SCAN, PBEsol, RPBE and LAK the program warns that the defect's disturbance fills the supercell."]}}, {"defect": "O bound to a vacancy on the Al site 4i (number 3)", "the added resistivity in the dilute limit, in µΩ·cm per at.%, as a mean over directions": {"r²SCAN": 2270.0, "PBEsol": 1840.0, "RPBE": 2070.0, "LAK": 3640.0}, "the methods' range, as % of their mean": 73, "that resistivity along each axis, in r²SCAN": {"a": 1410.0, "b": 3740.0, "c": 1830.0}, "that resistivity from the small cell, in r²SCAN": {"relaxed": 1380.0, "with the host's atoms left on their sites": 3640.0}, "the relaxed defect, in r²SCAN": {"nearest atoms' distances from it, Å (and those of their sites in the perfect crystal)": ["2 Al at 1.89 (1.82)", "1 Mo at 2.17 (2.19)", "1 Mo at 2.18 (2.15)", "1 Al at 2.28 (2.20)"], "largest move of a host atom, Å": 0.21, "distance from the site's middle, Å": 1.89, "swelling of the crystal at a fixed number of sites, Å³, from the stress": -1.3}, "search": {"starts": 8, "of which ended in this form": 1, "next lowest ends, in r²SCAN": [{"eV higher, in the large cell": 0.51, "nearest atoms": {"Al": 4, "Mo": 1}, "shortest distance, Å": 1.88}, {"eV higher, in the small cell": 0.73, "nearest atoms": {"Al": 2, "Mo": 2}, "shortest distance, Å": 1.84}, {"eV higher, in the small cell": 1.01, "nearest atoms": {"Al": 3, "Mo": 2}, "shortest distance, Å": 1.87}]}, "doubts": ["Some of these results are doubtful; see the notes after them."], "notes_on_the_results": {"doubts": ["Defects add very much in this crystal, as they do in semimetals. The value is only the slope at vanishing concentration, with the pure, cold crystal's Fermi level. A whole at.% would shift and blur the bands, and may add far less, as it may at room temperature.", "The small cell's value is 39% lower, so the large one's may not have converged.", "In r²SCAN, PBEsol and RPBE the program warns that the defect's disturbance fills the supercell."]}}, {"defect": "O bound to a vacancy on the Al site 4i (number 4)", "the added resistivity in the dilute limit, in µΩ·cm per at.%, as a mean over directions": {"r²SCAN": 4130.0, "PBEsol": 4380.0, "RPBE": 4770.0, "LAK": 4640.0}, "the methods' range, as % of their mean": 14, "that resistivity along each axis, in r²SCAN": {"a": 3150.0, "b": 6770.0, "c": 2810.0}, "that resistivity from the small cell, in r²SCAN": {"relaxed": 8320.0, "with the host's atoms left on their sites": 8520.0}, "the relaxed defect, in r²SCAN": {"nearest atoms' distances from it, Å (and those of their sites in the perfect crystal)": ["1 Al at 1.86 (1.89)", "1 Al at 1.90 (1.68)", "1 Mo at 2.15 (2.20)", "1 Mo at 2.20 (2.19)", "1 Al at 2.24 (2.16)"], "largest move of a host atom, Å": 0.22, "distance from the site's middle, Å": 1.96, "swelling of the crystal at a fixed number of sites, Å³, from the stress": 0.6}, "search": {"starts": 7, "of which ended in this form": 3, "next lowest ends, in r²SCAN": [{"eV higher, in the small cell": 0.81, "nearest atoms": {"Al": 2}, "shortest distance, Å": 1.79}, {"eV higher, in the small cell": 2.11, "nearest atoms": {"Al": 2, "Mo": 3}, "shortest distance, Å": 1.9}, {"eV higher, in the small cell": 2.13, "nearest atoms": {"Al": 2, "Mo": 3}, "shortest distance, Å": 1.8}]}, "doubts": ["Some of these results are doubtful; see the notes after them."], "notes_on_the_results": {"doubts": ["Defects add very much in this crystal, as they do in semimetals. The value is only the slope at vanishing concentration, with the pure, cold crystal's Fermi level. A whole at.% would shift and blur the bands, and may add far less, as it may at room temperature.", "The small cell's value is 101% higher, so the large one's may not have converged.", "In r²SCAN, PBEsol, RPBE and LAK the program warns that the defect's disturbance fills the supercell.", "In PBEsol the sum over the host's states may be over 5% off, by the program's own estimate."]}}, {"defect": "O bound to a vacancy on the Mo site 2a", "the added resistivity in the dilute limit, in µΩ·cm per at.%, as a mean over directions": {"r²SCAN": 321.0, "PBEsol": 326.0, "RPBE": 323.0, "LAK": 314.0}, "the methods' range, as % of their mean": 4, "that resistivity along each axis, in r²SCAN": {"a": 249.0, "b": 503.0, "c": 226.0}, "that resistivity from the small cell, in r²SCAN": {"relaxed": 328.0, "with the host's atoms left on their sites": 251.0}, "the relaxed defect, in r²SCAN": {"nearest atoms' distances from it, Å (and those of their sites in the perfect crystal)": ["1 Al at 1.86 (1.77)", "2 Al at 1.88 (1.93)"], "largest move of a host atom, Å": 0.19, "distance from the site's middle, Å": 1.53, "swelling of the crystal at a fixed number of sites, Å³, from the stress": 1.1}, "search": {"starts": 7, "of which ended in this form": 4, "next lowest ends, in r²SCAN": [{"eV higher, in the small cell": 1.21, "nearest atoms": {"Al": 3}, "shortest distance, Å": 1.8}, {"eV higher, in the small cell": 2.16, "nearest atoms": {"Al": 4}, "shortest distance, Å": 1.87}, {"eV higher, in the small cell": 2.34, "nearest atoms": {"Al": 4}, "shortest distance, Å": 1.84}]}, "doubts": ["Some of these results are doubtful; see the notes after them."], "notes_on_the_results": {"doubts": ["Defects add very much in this crystal, as they do in semimetals. The value is only the slope at vanishing concentration, with the pure, cold crystal's Fermi level. A whole at.% would shift and blur the bands, and may add far less, as it may at room temperature."]}}, {"defect": "O bound to a vacancy on the Mo site 4i", "the added resistivity in the dilute limit, in µΩ·cm per at.%, as a mean over directions": {"r²SCAN": 14100.0, "PBEsol": 15300.0, "RPBE": 16200.0, "LAK": 16000.0}, "the methods' range, as % of their mean": 14, "that resistivity along each axis, in r²SCAN": {"a": 11000.0, "b": 21900.0, "c": 10400.0}, "that resistivity from the small cell, in r²SCAN": {"relaxed": 2090.0, "with the host's atoms left on their sites": 3310.0}, "the relaxed defect, in r²SCAN": {"nearest atoms' distances from it, Å (and those of their sites in the perfect crystal)": ["1 Al at 1.85 (1.67)", "2 Al at 1.89 (1.96)"], "largest move of a host atom, Å": 0.21, "distance from the site's middle, Å": 1.52, "swelling of the crystal at a fixed number of sites, Å³, from the stress": 1.7}, "search": {"starts": 9, "of which ended in this form": 2, "next lowest ends, in r²SCAN": [{"eV higher, in the small cell": 0.29, "nearest atoms": {"Al": 3}, "shortest distance, Å": 1.78}, {"eV higher, in the small cell": 0.31, "nearest atoms": {"Al": 4}, "shortest distance, Å": 1.79}, {"eV higher, in the small cell": 1.23, "nearest atoms": {"Al": 4}, "shortest distance, Å": 1.81}]}, "doubts": ["Some of these results are doubtful; see the notes after them."], "notes_on_the_results": {"doubts": ["Defects add very much in this crystal, as they do in semimetals. The value is only the slope at vanishing concentration, with the pure, cold crystal's Fermi level. A whole at.% would shift and blur the bands, and may add far less, as it may at room temperature.", "The small cell's value is 85% lower, so the large one's may not have converged.", "In r²SCAN, PBEsol, RPBE and LAK the program warns that the defect's disturbance fills the supercell."]}}], "where it sits": {"about": "Each place's energy over the lowest one's, in eV, with any host atom that it replaces returned to the crystal. Vibrations are left out, and this doesn't say how much dissolves. The energies depend on the host's chemical potentials, and are given at the two outer bounds, where one of its own point defects costs nothing. A compound that forms a second phase first can stop an eV or more short of either. A functional is left out if those defects lack it, or if in it they would form by themselves. A place that is lowest at both bounds is lowest at any composition, and otherwise these don't settle it.", "at the bound that is rich in Al": {"between the sites": {"r²SCAN": 1.51, "PBEsol": 1.33, "RPBE": 1.51}, "bound to a vacancy on the Al site 4i (number 1)": {"r²SCAN": 3.09, "PBEsol": 2.98, "RPBE": 2.93}, "bound to a vacancy on the Al site 4i (number 2)": {"r²SCAN": 3.48, "PBEsol": 3.29, "RPBE": 3.24}, "bound to a vacancy on the Al site 4i (number 3)": {"r²SCAN": 3.08, "PBEsol": 2.89, "RPBE": 2.88}, "bound to a vacancy on the Al site 4i (number 4)": {"r²SCAN": 3.41, "PBEsol": 3.26, "RPBE": 3.22}, "bound to a vacancy on the Mo site 2a": {"r²SCAN": 0.0, "PBEsol": 0.0, "RPBE": 0.0}, "bound to a vacancy on the Mo site 4i": {"r²SCAN": 0.29, "PBEsol": 0.32, "RPBE": 0.3}}, "at the bound that is rich in Mo": {"between the sites": {"r²SCAN": 0.0, "PBEsol": 0.0, "RPBE": 0.0}, "bound to a vacancy on the Al site 4i (number 1)": {"r²SCAN": 0.54, "PBEsol": 0.73, "RPBE": 0.54}, "bound to a vacancy on the Al site 4i (number 2)": {"r²SCAN": 0.93, "PBEsol": 1.04, "RPBE": 0.84}, "bound to a vacancy on the Al site 4i (number 3)": {"r²SCAN": 0.53, "PBEsol": 0.64, "RPBE": 0.49}, "bound to a vacancy on the Al site 4i (number 4)": {"r²SCAN": 0.86, "PBEsol": 1.02, "RPBE": 0.82}, "bound to a vacancy on the Mo site 2a": {"r²SCAN": 1.26, "PBEsol": 1.1, "RPBE": 0.87}, "bound to a vacancy on the Mo site 4i": {"r²SCAN": 1.55, "PBEsol": 1.42, "RPBE": 1.17}}, "halfway between those": {"between the sites": {"r²SCAN": 0.12, "PBEsol": 0.12, "RPBE": 0.32}, "bound to a vacancy on the Al site 4i (number 1)": {"r²SCAN": 1.19, "PBEsol": 1.31, "RPBE": 1.3}, "bound to a vacancy on the Al site 4i (number 2)": {"r²SCAN": 1.58, "PBEsol": 1.62, "RPBE": 1.61}, "bound to a vacancy on the Al site 4i (number 3)": {"r²SCAN": 1.17, "PBEsol": 1.22, "RPBE": 1.25}, "bound to a vacancy on the Al site 4i (number 4)": {"r²SCAN": 1.51, "PBEsol": 1.59, "RPBE": 1.59}, "bound to a vacancy on the Mo site 2a": {"r²SCAN": 0.0, "PBEsol": 0.0, "RPBE": 0.0}, "bound to a vacancy on the Mo site 4i": {"r²SCAN": 0.29, "PBEsol": 0.32, "RPBE": 0.3}}}, "series": ["The resistivity of O between the sites in conductors for wiring (those whose own defects typically add over 60 µΩ·cm per at.%)", "The resistivity of foreign atoms between the sites of Al8Mo3", "The resistivity of O in place of an atom in conductors for wiring (those whose own defects typically add over 60 µΩ·cm per at.%)", "The resistivity of foreign atoms on the Al site 4i (number 1) of Al8Mo3", "The resistivity of foreign atoms on the Al site 4i (number 2) of Al8Mo3", "The resistivity of foreign atoms on the Al site 4i (number 3) of Al8Mo3", "The resistivity of foreign atoms on the Al site 4i (number 4) of Al8Mo3", "The resistivity of foreign atoms on the Mo site 2a of Al8Mo3", "The resistivity of foreign atoms on the Mo site 4i of Al8Mo3"], "structures, in r²SCAN": {"crystal": {"primitive vectors, Å": [[0.0, -3.6336, 0.0], [-4.5869, 1.8168, 0.0011], [1.8983, 0.0, -9.8452]], "atoms, Å": ["Al -1.918 -1.8168 -0.887", "Al -0.7706 0 -8.9571", "Al 1.1952 -1.8168 -8.0773", "Al -3.8838 0 -1.7669", "Al -1.5044 -1.8168 -7.1116", "Al -1.1843 0 -2.7325", "Al -0.3399 -1.8168 -4.5106", "Al -2.3487 0 -5.3335", "Mo 0 0 0", "Mo -3.0722 -1.8168 -3.3543", "Mo 0.3836 0 -6.4898"], "supercell, in primitive vectors": [[-2, 1, -1], [-3, -1, 1], [-1, 3, 1]]}, "O between the sites": {"place in the crystal, Å": [-0.257, 0.0, -4.331], "nearest atoms, from there": ["O 0 0 0", "Al -1.028 0 1.621", "Al -0.143 1.985 -0.175", "Al -0.143 -1.985 -0.175", "Mo 1.903 0 0.922", "Mo 0.671 0 -2.08", "Al -2.272 0 -1.037", "Al 1.02 -1.817 2.578", "Al 1.02 1.817 2.578", "Al 2.551 -1.905 -1.007", "Al 2.551 1.905 -1.007", "Mo -2.825 1.835 0.978", "Mo -2.825 -1.835 0.978", "Al -1.263 1.819 -2.781", "Al -1.263 -1.819 -2.781", "Al -0.936 -3.655 1.661", "Al -0.936 3.655 1.661", "Mo 1.767 3.627 0.973", "Mo 1.767 -3.627 0.973", "Al -1.66 1.82 3.442", "Al -1.66 -1.82 3.442", "Mo 0.636 -3.624 -2.145", "Mo 0.636 3.624 -2.145", "Mo 0.25 0 4.287", "Al 3.35 0 -2.757", "Al -2.128 -3.665 -1.005", "Al -2.128 3.665 -1.005"]}, "O bound to a vacancy on the Al site 4i (number 1)": {"place in the crystal, Å": [-1.918, -1.817, -0.887], "nearest atoms, from there": ["O 0.569 0 -2.218", "Al -0.699 1.622 1.608", "Al -0.699 -1.622 1.608", "Al 0.768 -1.777 -1.689", "Al 0.768 1.777 -1.689", "Al -1.972 -1.726 -0.894", "Al -1.972 1.726 -0.894", "Al 2.724 0 -0.789", "Mo 1.979 -1.861 0.882", "Mo 1.979 1.861 0.882", "Al 1.262 0 2.601", "Mo -2.773 0 0.897", "Mo -1.441 0 -2.772", "Al -0.011 -3.602 0.02", "Al -0.011 3.602 0.02", "Al -1.474 0 3.585", "Al 1.81 0 -3.641", "Al 3.858 0 1.764", "Al -3.918 0 -1.862", "Mo -1.158 -3.59 -2.458", "Mo -1.158 3.59 -2.458", "Mo -2.676 3.62 0.87", "Mo -2.676 -3.62 0.87", "Al 2.66 -3.646 -0.874", "Al 2.66 3.646 -0.874", "Mo 0.418 1.797 4.223", "Mo 0.418 -1.797 4.223"]}, "O bound to a vacancy on the Al site 4i (number 2)": {"place in the crystal, Å": [1.195, -1.817, -8.077], "nearest atoms, from there": ["O 0.493 -0.177 1.418", "Mo -0.783 1.666 1.591", "Mo -0.862 -1.738 1.618", "Al 1.798 -1.635 0.878", "Mo 0.722 1.836 -1.824", "Mo 0.714 -1.841 -1.828", "Al -1.889 1.716 -0.87", "Al -1.911 -1.746 -0.873", "Al 1.9 1.769 0.883", "Al 2.58 0.018 -0.954", "Al -1.159 -0.007 -2.667", "Al -2.767 -0.006 0.939", "Al 1.242 0.048 3.013", "Al -0.01 3.535 -0.003", "Al -0.011 -3.544 0.003", "Al 1.424 -0.002 -3.534", "Al -1.564 0.007 3.644", "Mo 3.803 0.019 1.58", "Mo -3.884 -0.005 -1.776", "Al 2.593 -3.597 -0.871", "Al 2.613 3.627 -0.894", "Al -2.687 3.582 0.942", "Al 1.04 -3.582 2.718", "Al 1.054 3.578 2.73", "Al -2.717 -3.623 0.931", "Al -1.207 3.607 -2.644", "Al -1.209 -3.616 -2.648"]}, "O bound to a vacancy on the Al site 4i (number 3)": {"place of the site that lost its atom, Å": [-1.504, -1.817, -7.112], "nearest atoms, from there": ["O -0.837 0 1.698", "Al 0.695 -1.65 -1.716", "Al 0.695 1.65 -1.716", "Al -0.754 -1.889 1.701", "Al -0.754 1.889 1.701", "Al -1.894 -1.751 -0.959", "Al -1.894 1.751 -0.959", "Mo 1.955 -1.881 0.658", "Mo 1.955 1.881 0.658", "Al 1.286 0 2.527", "Al 2.698 0 -0.89", "Mo -2.791 0 0.741", "Mo -1.225 0 -2.788", "Al 0.025 -3.621 -0.069", "Al 0.025 3.621 -0.069", "Al 1.486 0 -3.612", "Mo -1.626 0 3.721", "Al 3.79 0 1.749", "Al -3.866 0 -1.828", "Mo -2.681 3.61 0.622", "Mo -2.681 -3.61 0.622", "Al 2.7 -3.633 -0.977", "Al 2.7 3.633 -0.977", "Al 1.179 -3.664 2.596", "Al 1.179 3.664 2.596", "Mo -1.193 -3.62 -2.721", "Mo -1.193 3.62 -2.721", "Al -3.459 -1.913 2.622", "Al -3.459 1.913 2.622"]}, "O bound to a vacancy on the Al site 4i (number 4)": {"place in the crystal, Å": [-0.34, -1.817, -4.511], "nearest atoms, from there": ["O -0.045 -1.956 0.074", "Al -0.797 1.693 1.622", "Al -0.917 -1.713 1.7", "Al 2.505 0.108 -0.816", "Al -1.091 0.026 -2.544", "Mo 0.771 -1.85 -1.916", "Mo 0.741 1.879 -1.996", "Mo 1.916 -1.843 1.067", "Al -1.997 1.877 -0.832", "Mo 1.883 1.856 1.153", "Al 1.088 0.011 2.693", "Al -2.094 -1.856 -0.818", "Mo -2.865 0 1.11", "Al 0.014 3.64 -0.008", "Al 1.537 0.004 -3.511", "Al -0.027 -3.851 0.01", "Al -1.58 0.025 3.577", "Al 3.74 0.011 1.753", "Mo -3.826 -0.006 -1.899", "Al 2.589 3.656 -0.833", "Al -1.156 3.657 -2.613", "Al 2.631 -3.737 -0.837", "Al 3.429 -1.813 -2.573", "Al 1.023 3.631 2.725", "Al -1.159 -3.663 -2.632", "Al 1.088 -3.635 2.738", "Al 3.429 1.836 -2.621"]}, "O bound to a vacancy on the Mo site 2a": {"place in the crystal, Å": [0.0, 0.0, 0.0], "nearest atoms, from there": ["O 1.468 0 0.418", "Al -0.721 1.727 1.699", "Al -0.721 -1.727 1.699", "Al 0.652 -1.729 -1.75", "Al 0.652 1.729 -1.75", "Al 1.926 -1.756 0.909", "Al 1.926 1.756 0.909", "Al -1.929 1.798 -0.887", "Al -1.929 -1.798 -0.887", "Al -2.707 0 0.904", "Al 2.726 0 -0.956", "Al -1.198 0 -2.84", "Al 1.184 0 2.927", "Mo 0 -3.6 0.001", "Mo 0 3.6 0.001", "Mo -1.532 0 3.372", "Mo 1.541 0 -3.386", "Al -3.837 0 -1.737", "Al 3.963 0 1.806", "Al 2.644 3.575 -0.885", "Al 2.644 -3.575 -0.885", "Al -2.663 3.619 0.891", "Al -2.663 -3.619 0.891", "Al 1.171 -3.603 2.705", "Al 1.171 3.603 2.705", "Al -1.18 -3.625 -2.726", "Al -1.18 3.625 -2.726"]}, "O bound to a vacancy on the Mo site 4i": {"place in the crystal, Å": [-3.072, -1.817, -3.354], "nearest atoms, from there": ["O 1.522 0 -0.003", "Al -0.793 -1.686 1.466", "Al -0.793 1.686 1.466", "Al 1.885 -1.758 0.577", "Al 1.885 1.758 0.577", "Al 0.66 -1.897 -2.034", "Al 0.66 1.897 -2.034", "Al -2.791 0 0.633", "Al -1.875 -1.831 -1.173", "Al -1.875 1.831 -1.173", "Al 1.165 0 2.644", "Al 2.942 0 -1.196", "Mo -1.155 0 -3.131", "Mo -0.002 -3.617 0.004", "Mo -0.002 3.617 0.004", "Mo -1.501 0 3.345", "Al 1.55 0 -3.684", "Al 3.873 0 1.616", "Al -3.86 0 -1.989", "Al 1.136 -3.589 2.444", "Al 1.136 3.589 2.444", "Al -2.689 3.625 0.642", "Al -2.689 -3.625 0.642", "Al -3.424 -1.817 2.472", "Al -3.424 1.817 2.472"]}}, "run_times": ["r²SCAN relaxation of the perfect crystal in our DFT code (11 atoms): 88 s on 8 vCPUs (AMD EPYC).", "r²SCAN relaxations from several starts, without symmetry, in our DFT code, 8 runs (55 to 56 atoms): 183 to 2,835 s each on 16 vCPUs (AMD EPYC, Intel Xeon, Intel Xeon 6975P-C).", "r²SCAN relaxation in our DFT code, 9 runs (220 to 221 atoms): 306 to 1,386 s each on 16 vCPUs (AMD EPYC, Intel Xeon, Intel Xeon 6975P-C, Intel Xeon Platinum 8259CL, Intel Xeon Platinum 8375C).", "r²SCAN search for lower electronic states in our DFT code, 7 runs (55 to 56 atoms): 186 to 708 s each on 16 vCPUs (AMD EPYC, Intel Xeon, Intel Xeon 6975P-C, Intel Xeon Platinum 8488C).", "PBEsol stresses of the perfect crystal, for its volume, in our DFT code (11 atoms): 145 s on 8 vCPUs (AMD EPYC).", "PBEsol search for lower electronic states in our DFT code, 7 runs (55 to 56 atoms): 82 to 300 s each on 16 vCPUs (AMD EPYC, AMD EPYC 9755, Intel Xeon 6975P-C).", "RPBE stresses of the perfect crystal, for its volume, in our DFT code (11 atoms): 142 s on 8 vCPUs (AMD EPYC).", "RPBE search for lower electronic states in our DFT code, 7 runs (55 to 56 atoms): 84 to 355 s each on 16 vCPUs (AMD EPYC, AMD EPYC 9755, AMD EPYC 9R45, Intel Xeon, Intel Xeon 6975P-C).", "r²SCAN residual resistivity in our DFT code, 20 runs (55 to 221 atoms): 1,403 to 7,841 s each on 16 vCPUs (AMD EPYC, AMD EPYC 9755, AMD EPYC 9R45, Intel Xeon, Intel Xeon 6975P-C, Intel Xeon Platinum 8488C).", "PBEsol residual resistivity in our DFT code, 6 runs (220 to 221 atoms): 1,778 to 5,178 s each on 16 vCPUs (AMD EPYC, Intel Xeon, Intel Xeon 6975P-C).", "RPBE residual resistivity in our DFT code, 7 runs (220 to 221 atoms): 2,915 to 5,391 s each on 16 vCPUs (Intel Xeon, Intel Xeon 6975P-C).", "LAK stresses of the perfect crystal, for its volume, in our DFT code (11 atoms): 180 s on 8 vCPUs (AMD EPYC).", "LAK residual resistivity in our DFT code, 5 runs (220 to 221 atoms): 2,271 to 4,270 s each on 16 vCPUs (AMD EPYC, AMD EPYC 9R45, Intel Xeon, Intel Xeon 6975P-C).", "r²SCAN single point on the perfect supercell in our DFT code, 2 runs (55 to 220 atoms): 36 to 83 s each on 16 vCPUs (AMD EPYC).", "PBEsol single point on the perfect supercell in our DFT code (220 atoms): 60 s on 16 vCPUs (AMD EPYC).", "RPBE single point on the perfect supercell in our DFT code (220 atoms): 66 s on 16 vCPUs (AMD EPYC).", "r²SCAN stresses of the perfect crystal, for its volume, in our DFT code (11 atoms): 198 s on 8 vCPUs (AMD EPYC).", "LAK residual resistivity in our DFT code, in which at least one calculation stopped for want of memory, 2 runs: 401 to 475 s each on 16 vCPUs (AMD EPYC, Intel Xeon 6975P-C).", "LAK residual resistivity in our DFT code, 2 runs (220 atoms): 186 to 204 s each on one H100.", "r²SCAN relaxation in our DFT code, in which at least one calculation stopped for want of memory: 963 s on 16 vCPUs (Intel Xeon 6975P-C).", "r²SCAN relaxation in our DFT code (220 atoms): 30 s on one H100.", "PBEsol residual resistivity in our DFT code, in which at least one calculation stopped for want of memory: 872 s on 16 vCPUs (Intel Xeon).", "PBEsol residual resistivity in our DFT code (220 atoms): 184 s on one H100."]}